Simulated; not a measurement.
{"formula": "Co2MnV3(PO4)6", "space_group": "P1", "property": "relaxed structure and formation energy", "method": {"name": "r²SCAN+U (U = 2.3 eV on Co, 1.7 eV on Mn and 1 eV on V)", "program": "dft", "known_error": "On oxides and halides with a U in our tests, it missed measured formation enthalpies by 0.03 eV per atom and volumes by 1% on average. Its competing phases and elements may have used any of our builds. Put on one zero, their energies agreed within 0.13 meV per atom in nine of ten, but about one magnetic run in fifty ended in another state."}, "notes": ["A learned potential took the relaxation's first steps, and DFT finished it. No distortion of lower symmetry was looked for, except any that an order of spins or orbitals brings, so the crystal may be unstable against one.", "The hull is built from a list of measured and predicted phases of these elements, in the same method. Most of those were relaxed by a learned potential and then loosely by DFT, which in a few left the potential's cell as it was.", "The energies of the metals with a U, and of O₂, F₂ and Cl₂, each have a shift that is fitted to measured formation enthalpies.", "A label such as Co1 counts that element's sites, in the structure's order.", "The formation energy is relative to Co's fitted energy, Mn's fitted energy, V's fitted energy, black P (measured enthalpies usually start from red P or else from white P, which lies higher) and O₂'s fitted energy.", "In our tests on oxides, the gap in r²SCAN with a U missed measured ones by 0.5 eV on average, and was about as often too wide as too narrow.", "r²SCAN+U can choose the wrong magnetic order, or give one to a crystal that really has none.", "With a U, an order of the d orbitals can distort a crystal far more than it really does."], "caution": "Some of these results are doubtful; see the notes after them.", "values": {"formation_energy_eV_per_atom": -2.35, "energy_above_hull_meV_per_atom": 28, "band_gap_eV": 0.37, "gap_is_direct": true, "least_direct_gap_eV": 0.37, "density_g_per_cm3": 3.47, "volume_Å3_per_atom": 11.92, "magnetic_order": "ferromagnetic", "kind_of_order_is_decided_in_this_method": false, "net_moment_μB_per_formula_unit": 14.0, "dimensions_of_bonding": 3, "is_polar": true, "nearest_neighbours_Å": {"P–O": 1.49, "V–O": 1.82, "Mn–O": 1.88, "Co–O": 2.05}, "neighbours": {"Co1": "6 O at 2.05 to 2.18 Å", "Co2": "6 O at 2.12 to 2.27 Å", "Mn": "6 O at 1.88 to 2.23 Å [MnO₆ octahedron, uneven bonds, angles 78 to 100°]", "V1 and V2": "6 O at 1.82 to 2.02 Å [VO₆ octahedron, uneven bonds, angles 79 to 98°]", "V3": "6 O at 1.92 to 2.08 Å [VO₆ octahedron, angles 79 to 98°]", "P1, P2, P3, P4, P5 and P6": "4 O at 1.49 to 1.56 Å", "O1, O4, O8, O12, O13, O16, O17, O20 and O21": "1 P at 1.50 to 1.55 Å and 1 V at 1.82 to 1.99 Å (P–O–V 150 to 156°)", "O2 and O22": "1 P at 1.54 to 1.55 Å, 1 Mn at 1.95 to 1.98 Å and 1 Co at 2.16 to 2.18 Å", "O3, O6, O10, O11, O14, O15, O18, O19 and O23": "1 P at 1.54 to 1.56 Å, 1 V at 1.95 to 2.08 Å and 1 Co at 2.10 to 2.27 Å", "O5, O9 and O24": "1 P at 1.49 to 1.51 Å and 1 Mn at 1.88 to 2.02 Å (P–O–Mn 151 to 152°)", "O7": "1 P at 1.52 Å, 1 Co at 2.05 Å and 1 Mn at 2.23 Å"}, "shortest_distances_of_other_pairs_Å": {"Co–V": 2.88, "Co–Mn": 2.9}, "lowest_mixture_of_other_formulas": [{"formula": "Co(VO)2(PO4)2", "space_group": "P2_1/c", "share_of_atoms": 0.417, "formation_energy_eV_per_atom": -2.382, "structure_is_from": "the Materials Project"}, {"formula": "VP2O7", "space_group": "P-1", "share_of_atoms": 0.278, "formation_energy_eV_per_atom": -2.462, "structure_is_from": "Alexandria"}, {"formula": "Co2P2O7", "space_group": "P2_1/c", "share_of_atoms": 0.153, "formation_energy_eV_per_atom": -2.133, "structure_is_from": "the Materials Project"}, {"formula": "Mn2P2O7", "space_group": "C2/m", "share_of_atoms": 0.153, "formation_energy_eV_per_atom": -2.459}], "energy_above_that_mixture_meV_per_atom": 28}, "structure": {"cell": {"a": 8.311, "b": 8.4, "c": 8.49, "alpha": 119.35, "beta": 90.56, "gamma": 118.74}, "sites": [["Co", "1a", 0, 0, 0], ["Co", "1a", 0.4968, 0.9961, 0.5009], ["Mn", "1a", 0.136, 0.7107, 0.8572], ["V", "1a", 0.3552, 0.2866, 0.6453], ["V", "1a", 0.6421, 0.7105, 0.3591], ["V", "1a", 0.8567, 0.2788, 0.1417], ["P", "1a", 0.0462, 0.7899, 0.543], ["P", "1a", 0.2501, 0.5009, 0.0433], ["P", "1a", 0.4556, 0.2122, 0.2556], ["P", "1a", 0.5387, 0.7904, 0.7523], ["P", "1a", 0.7503, 0.5003, 0.9594], ["P", "1a", 0.9506, 0.2007, 0.4555], ["O", "1a", 0.0108, 0.576, 0.3842], ["O", "1a", 0.0541, 0.8206, 0.7394], ["O", "1a", 0.0888, 0.3149, 0.0538], ["O", "1a", 0.1163, 0.1794, 0.5051], ["O", "1a", 0.1884, 0.6272, 0.0096], ["O", "1a", 0.2465, 0.977, 0.5683], ["O", "1a", 0.2591, 0.0559, 0.1027], ["O", "1a", 0.3193, 0.3871, 0.8845], ["O", "1a", 0.3814, 0.8207, 0.8174], ["O", "1a", 0.4113, 0.6744, 0.2403], ["O", "1a", 0.4418, 0.1765, 0.4195], ["O", "1a", 0.4912, 0.5611, 0.6817], ["O", "1a", 0.5112, 0.4472, 0.3313], ["O", "1a", 0.5556, 0.8244, 0.587], ["O", "1a", 0.5857, 0.3271, 0.7636], ["O", "1a", 0.6126, 0.1827, 0.1878], ["O", "1a", 0.6831, 0.6138, 0.1207], ["O", "1a", 0.7373, 0.957, 0.909], ["O", "1a", 0.752, 0.0129, 0.4316], ["O", "1a", 0.8116, 0.3726, 0.989], ["O", "1a", 0.8868, 0.8221, 0.5044], ["O", "1a", 0.9108, 0.6857, 0.9468], ["O", "1a", 0.9452, 0.1659, 0.2593], ["O", "1a", 0.9783, 0.4112, 0.6077]], "relaxed_in": "r²SCAN+U (U = 2.3 eV on Co, 1.7 eV on Mn and 1 eV on V)", "before_relaxation": {"source": "a calculated one from the Materials Project", "space_group": "R3", "cell": {"a": 8.652, "c": 20.649}, "sites": [["Co", "3a", 0, 0, 0], ["Co", "3a", 0, 0, 0.4982], ["Mn", "3a", 0, 0, 0.1416], ["V", "3a", 0, 0, 0.3537], ["V", "3a", 0, 0, 0.6412], ["V", "3a", 0, 0, 0.855], ["P", "9b", 0.0373, 0.3687, 0.9143], ["P", "9b", 0.0431, 0.6696, 0.4131], ["O", "9b", 0.001, 0.8089, 0.8089], ["O", "9b", 0.0157, 0.1781, 0.9223], ["O", "9b", 0.0242, 0.8399, 0.4204], ["O", "9b", 0.1246, 0.4574, 0.8524], ["O", "9b", 0.1427, 0.473, 0.9758], ["O", "9b", 0.1562, 0.6872, 0.3533], ["O", "9b", 0.1626, 0.6898, 0.7356], ["O", "9b", 0.1645, 0.4893, 0.2454]]}}, "notes_on_the_results": {"notes": ["The crystal's relaxation began in space group R3 with 36 atoms in the primitive cell, and didn't keep that symmetry.", "Through its 6 O, Co1 shares faces with 1 Mn and 1 V, and corners with 6 P. Through its 6 O, Co2 shares faces with 2 V, and corners with 6 P. Through its 6 O, Mn shares a face with 1 Co, and corners with 6 P. Through its 6 O, each V shares a face with 1 Co, and corners with 6 P. Through its 4 O, each P shares corners with 2 Co, 1 Mn and 3 V.", "No other structure of this formula was found to lie lower.", "The magnetic order is undecided, since the lowest states are too close to rank with confidence.", "The gap depends on the order: in r²SCAN+U and on the same k-points, another state, with opposed spins and no net moment, has a gap that is 0.09 eV wider.", "Occupations of the d shells' natural orbitals, out of 1 for each spin, with U = 2.3 eV on Co and 1.7 eV on Mn and 1 eV on V: Co1, majority 1.00 × 4, 0.99 and minority 1.00, 0.99, 0.10, 0.08, 0.03; Co2, majority 1.00 × 3, 0.99 × 2 and minority 1.00, 0.99, 0.10, 0.08, 0.03; Mn, majority 1.00, 0.99 × 2, 0.98, 0.39 and minority 0.22, 0.14, 0.08, 0.07, 0.06; V1, majority 0.99, 0.31, 0.29, 0.24 × 2 and minority 0.28, 0.26, 0.18, 0.17, 0.11. Other sites are left out.", "The electrons with a U may settle in several states, and this is the lowest that a search found in this cell. The orbitals with a U have less symmetry than the starting structure, and the atoms were free to follow.", "The band gap is direct, at a point near k = (−0.6, 0.39, 0.07). Both edges of the gap belong to the majority spin. The valence bands are as high at the zone-boundary point k = (0.5, −0.5, 0), to within 0.01 eV. The conduction bands are as low at a point near k = (−0.68, 0.31, 0.06), to within 0.01 eV. Here k is in the reciprocal axes of the conventional cell."]}, "run_times": {"relaxation_and_ground_state": ["The learned potential PET-OMat, first guess at the structure, which DFT may not use (36 atoms): 15 s on 4 vCPUs (AMD EPYC).", "r²SCAN+U single point, 4 runs (36 atoms, 3×3×3 k-mesh, spin-polarised): 60 s to 7.4 min each on 16 vCPUs (AMD EPYC), summing to 19 min.", "r²SCAN+U search for the lowest filling of the orbitals, 3 runs (36 atoms, spin-polarised, light settings): from 7.8 min (8 k-points) to 34 min (9 k-points) on 4 vCPUs (AMD EPYC), summing to 61 min.", "r²SCAN+U single point, 89 runs (spin-polarised): from 25 s (36 atoms, 3×3×3 k-mesh, light settings) to 12 min (72 atoms, 72 k-points) on 16 vCPUs, summing to 4.1 h.", "r²SCAN+U relaxation, 5 runs (spin-polarised): from 4.2 min (36 atoms, 48 k-points, 8 steps) to 32 min (36 atoms, 98 k-points, 19 steps) on 16 vCPUs (AMD EPYC), summing to 58 min.", "r²SCAN+U single point with band energies, 2 runs (36 atoms, 144 k-points, spin-polarised): 2.7 min (bands at 53 k-points) and 5.4 min (bands at 230 k-points) on 16 vCPUs (AMD EPYC).", "Together these used 93 vCPU-hours."]}}